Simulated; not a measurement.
{"formula": "SrLa2Pd4Ge4", "space_group": "Immm", "property": "orbital make-up of the electronic states", "method": {"name": "r²SCAN, with Löwdin's projections of the states", "program": "our DFT code", "known_error": "In our tests on 61 crystals, our DFT code and VASP agreed within 0.05 eV on a centre and 1 point on a share nine times in ten, but another choice of orbitals often changes a share by 10 to 60% of itself, and typically moves a centre by 0.1 eV, or by 0.3 for an early metal's d and 0.7 for a metal's p."}, "notes": ["Our DFT code projects the states on free atoms' orbitals, made orthogonal by Löwdin's method, and our own script averages over energy, so counts and shares are approximate.", "A shell's centre is the mean energy of the middle 80% of its filled states, over all its element's atoms, and its marks are the means around their 10% and 90% points. Its count includes its share of the bonds, so a formally empty shell has one too.", "Energies are from the Fermi level, and states are counted down to −12 eV, or −17 for La 5d, Ge 4s and Ge 4p. A shell may have gaps between its marks, so its centre is a mean and needn't be a level. Weight in a distant band can pull a mark far out, and the centre too.", "Densities of states are of both spins, and are converged to about 5%, except beside narrow peaks and in dips. Those at the Fermi level are averaged over about 0.1 eV, so beside a steep edge they take in its tail.", "The rest of the states lies in shells that aren't named, such as most elements' outer s, or in no orbital, as between the atoms. Most metals' empty p shells aren't projected on, so their neighbours' counts and shares take in part of that weight.", "The empty d shell of Sr is projected on for the shares, and not for the counts.", "The d shells of Sr and La are wide enough to take in part of the neighbours' states, so their weight in the filled states and at the Fermi level can be too high.", "The f shell of La is empty in the free atom, so its count is mixed in from other states, and its weight in the filled states and at the Fermi level depends much on the projection."], "structure": {"cell": {"a": 4.301, "b": 4.372, "c": 25.241}, "sites": [["Sr", "2a", 0, 0, 0], ["La", "4j", 0.5, 0, 0.3522], ["Pd", "4i", 0, 0, 0.2491], ["Pd", "4j", 0.5, 0, 0.099], ["Ge", "4i", 0, 0, 0.4503], ["Ge", "4j", 0.5, 0, 0.1978]], "relaxed_in": "r²SCAN", "starting_structure": "a calculated one from the Open Quantum Materials Database"}, "values": {"filled_shells": {"La 5d": {"electrons_per_atom": 2.0, "centre_eV": -2.39, "lower_mark_eV": -7.1, "upper_mark_eV": -0.2}, "La 4f": {"electrons_per_atom": 0.2, "centre_eV": -1.85, "lower_mark_eV": -4.7, "upper_mark_eV": -0.2}, "Pd 4d": {"electrons_per_atom": 9.3, "centre_eV": -3.38, "lower_mark_eV": -4.7, "upper_mark_eV": -2.0}, "Ge 4s": {"electrons_per_atom": 1.4, "centre_eV": -8.69, "lower_mark_eV": -9.8, "upper_mark_eV": -3.8}, "Ge 4p": {"electrons_per_atom": 3.0, "centre_eV": -2.61, "lower_mark_eV": -5.0, "upper_mark_eV": -0.4}}, "states_at_the_fermi_level_per_eV_per_atom": 0.63, "mean_states_per_eV_per_atom_in_ranges_from_the_fermi_level": {"−1.5 to 0 eV": 0.58, "−0.3 to 0 eV": 0.65, "0 to 0.3 eV": 0.56, "0 to 1.5 eV": 0.47}, "shares_at_the_fermi_level_percent": {"Ge 4p": 39, "La 5d": 25, "Pd 4d": 20, "Sr 4d": 5, "La 4f": 3, "Ge 4s": 2, "the rest": 6}, "states_at_the_fermi_level_per_eV_per_atom_of_its_element": {"Sr 4d": 0.35, "La 5d": 0.88, "La 4f": 0.11, "Pd 4d": 0.35, "Ge 4s": 0.028, "Ge 4p": 0.68}}, "ground_state": {"method": "r²SCAN", "program": "our DFT code", "energy_above_hull_meV_per_atom": 15, "magnetic_order": "none"}, "notes_on_the_results": {"notes": ["Within 1.5 eV of the Fermi level the density of states, per eV and atom and averaged over about 0.1 eV, is highest (0.75) at −0.60 eV. Within 1.5 eV of the Fermi level it is lowest (0.33) at +1.05 eV."]}, "run_times": {"this_property": ["Our DFT code, r²SCAN single point with density of states, 2 runs (11 atoms, 9×9×9 k-mesh, 16×16×16 k-mesh for the density of states): 72 to 96 s each on 16 vCPUs (AMD EPYC).", "Of these, the runs added for the analysis of the shells (methods run: r²SCAN) used 19 vCPU-minutes.", "Of these, the runs added for the analysis of the Fermi level (methods run: r²SCAN) used 26 vCPU-minutes.", "A calculation may also rest on runs that weren't added for it."]}}